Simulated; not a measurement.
{"formula": "Sc2FeZn", "space_group": "P4/mmm", "property": "magnetic ground state among collinear orders", "method": {"name": "r²SCAN", "program": "dft", "known_error": "On metals of V to Ni other than oxides and halides in our tests, it told rightly whether a magnet has a net moment or is an antiferromagnet in 82 of 96, made strong magnets' net moments 14% too large on average, and gave moments to 13 of 22 that have no magnetic order. Its competing phases and elements may have used any of our builds. Put on one zero, their energies agreed within 0.13 meV per atom in nine of ten, but about one magnetic run in fifty ended in another state."}, "notes": ["The moments are spins alone, and a site's is that within a sphere whose radius is about 0.4 of its atom's shortest bond.", "Moments that are too large can reverse the polarisation's sign, as they do in iron.", "r²SCAN puts the magnetic metals Cr, Fe and Co too low in energy beside many of their compounds, so one that has been made can seem unstable, most of all where that element is among its competing phases.", "In our tests r²SCAN made most magnetic metals' net moments too large, a few by over half. A weak moment can be several times too large, and even a large one may not be real."], "caution": "Some of these results are doubtful; see the notes after them.", "values": {"magnetic_order": "ferromagnetic", "kind_of_order_is_decided_in_this_method": true, "net_moment_μB_per_formula_unit": 1.21, "magnetisation_T": 0.2, "site_moments_μB": {"Sc": -0.32, "Fe": 2.5, "Zn": -0.04}, "spin_polarisation_at_fermi_level_percent": -25, "list_of_orders": [{"order": "parallel spins", "energy_meV_per_magnetic_atom": 0}, {"order": "spins opposed in none of the Fe–Fe pairs at 3.24 Å, none at 4.59 Å and half at 6.73 Å", "energy_meV_per_magnetic_atom": 15.2}, {"order": "spins opposed in none of the Fe–Fe pairs at 3.24 Å, none at 4.59 Å and all at 6.73 Å", "energy_meV_per_magnetic_atom": 19.0}, {"order": "spins opposed in half of the Fe–Fe pairs at 3.24 Å, all at 4.59 Å and all at 6.73 Å", "energy_meV_per_magnetic_atom": 120}, {"order": "spins opposed in all of the Fe–Fe pairs at 3.24 Å, none at 4.59 Å and none at 6.73 Å", "energy_meV_per_magnetic_atom": 216}]}, "structure": {"cell": {"a": 3.246, "c": 6.722}, "sites": [["Sc", "2g", 0, 0, 0.2378], ["Fe", "1c", 0.5, 0.5, 0], ["Zn", "1d", 0.5, 0.5, 0.5]], "relaxed_in": "r²SCAN", "starting_structure": "a calculated one, made by putting other elements into a structure from the Materials Project or the Crystallography Open Database and relaxing it with the learned potential PET-OMat"}, "ground_state": {"method": "r²SCAN", "program": "dft", "energy_above_hull_meV_per_atom": 97}, "notes_on_the_results": {"notes": ["By their coarse meshes of k-points, the list's energies can be several meV off.", "The polarisation is averaged over about 0.1 eV, and is negative since it favours the minority spin.", "The opposed moments on Sc are too small to count in the order's name, and over 0.5 μB they would make it ferrimagnetic.", "This is the lowest state found from ten collinear starts. The list's distances and energies, per Fe, are from rougher runs with fewer k-points, on the structure relaxed from parallel spins. With the two compared states relaxed and with the full k-points, the best other state lies 6.1 meV per Fe higher. The list leaves out further states, from +143 up."]}}